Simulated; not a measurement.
{"formula": "Ba2CoTaO6", "space_group": "I4/mmm", "property": "refractive index and optical absorption", "method": {"name": "r²SCAN+U by independent particles, moved to HSE06's gap, without excitons, local fields, phonons or spin–orbit coupling", "program": "dft", "known_error": "We have no test on magnets, and in our tests on 54 other crystals with direct gaps over 1.2 eV, it missed the refractive index measured below the gap by 3% on average."}, "notes": ["In a magnet one shift for all transitions is crude, and those within an ion's own shell, which colour many such crystals, are missing.", "Spin–orbit coupling, which is left out, narrows the band gap by an estimated 0.05 eV, and may move the onsets by as much.", "The onsets share the error of HSE06's gap. In our tests on 44 magnetic insulators of 3d metals, HSE06 missed the measured gap, mostly an edge of absorption, by 0.7 eV on average, and was usually too wide.", "The remaining notes are on the crystal's structure and ground state.", "In our tests on oxides, the gap in r²SCAN with a U missed measured ones by 0.5 eV on average, and was about as often too wide as too narrow.", "r²SCAN+U can choose the wrong magnetic order, or give one to a crystal that really has none.", "With a U, an order of the d orbitals can distort a crystal far more than it really does."], "caution": "Some of these results are doubtful; see the notes after them.", "values": {"refractive_index_at_long_wavelengths": 2.25, "electronic_permittivity": 5.07, "refractive_index_at_589_nm": 2.4, "refractive_index_at_589_nm_by_polarisation": {"across c": 2.29, "along c": 2.61}, "birefringence_at_long_wavelengths": 0.186, "birefringence_at_589_nm": 0.32, "abbe_number": null, "onset_of_direct_absorption_at_1_per_μm_eV": 2.66, "onset_above_band_gap_eV": 0.06, "onset_of_direct_absorption_at_10_per_μm_eV": 2.88, "direct_absorption_at_589_nm_per_μm": 0, "efficiency_of_an_ideal_solar_cell_0.5_μm_thick_by_direct_absorption_percent": 9.4}, "structure": {"cell": {"a": 5.816, "c": 7.873}, "sites": [["Ba", "4d", 0, 0.5, 0.25], ["Co", "2a", 0, 0, 0], ["Ta", "2b", 0, 0, 0.5], ["O", "4e", 0, 0, 0.2427], ["O", "8h", 0.259, 0.259, 0]], "relaxed_in": "r²SCAN+U (U = 2.3 eV on Co)", "starting_structure": "a calculated one from the Materials Project"}, "ground_state": {"method": "r²SCAN+U", "program": "dft", "energy_above_hull_meV_per_atom": 27, "magnetic_order": "antiferromagnetic", "kind_of_order_is_decided_in_this_method": false}, "notes_on_the_results": {"notes": ["Every transition is moved up by 1.11 eV, which makes the least direct gap 2.63 eV, as in HSE06. The band gap in HSE06 is 2.60 eV, and without phonons nothing is absorbed between the two.", "The transition across r²SCAN+U's least direct gap is weak: its Kane energy 2|p|²/m is 0.18 eV, as a mean over polarisations (0.08 across c and 0.39 along c). The first transition at that point whose mean Kane energy is 1 eV or more lies 0.96 eV higher.", "Some polarisation reaches 1 per μm at 2.64 eV, and at 2.81 eV all of them do, a spread of 0.18 eV. By axis, it is first reached at 2.68 eV across c and 2.64 eV along c.", "Up to 10 eV, the mean ε₂, smoothed by 0.1 eV, has peaks of 5.7 at 3.9 eV, 2.5 at 4.8 eV and 6.7 at 7.1 eV.", "The mean index rises by 0.2003 from 656 to 486 nm, for an Abbe number of 7.0, which doesn't count, since the crystal absorbs at or near those wavelengths.", "Sunlight (AM1.5G) offers 5.0 mA/cm² above the band gap of 2.60 eV, of which a film 500 nm thick on a mirror, with no reflection at its front, absorbs 4.4. With only the radiative loss of a perfect absorber with that gap, a film's efficiency would be 9.4%.", "The order of its spins splits polarisations that the given structure makes alike, so the spread of the onsets is unsure, and the birefringence may owe something to that order.", "The remaining notes are on the crystal's structure and ground state.", "The crystal's relaxation began in space group Fm-3m with 10 atoms in the primitive cell, and didn't keep that symmetry.", "The crystal lies 27 meV per atom above another structure of this formula, one built by analogy with a form of Ba₂CrTaO₆, in space group P6_3/mmc."]}, "run_times": {"this_property": ["HSE06 single point with band energies (20 atoms, 30 k-points, bands at 5 k-points, spin-polarised): 96 s on 16 vCPUs (Intel Xeon).", "r²SCAN+U single point with independent-particle optics (20 atoms, 192 k-points, 185 bands, k·p interpolation between the k-points, spin-polarised): 3.7 min on 16 vCPUs (Intel Xeon).", "r²SCAN+U single point with independent-particle optics (20 atoms, 192 k-points, 1 k-point for the optics, 69 empty bands, spin-polarised): 78 s on 16 vCPUs (Intel Xeon).", "Together these used 1.8 vCPU-hours."]}}